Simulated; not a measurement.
{"formula": "Ga(SO4)(OH)", "space_group": "C2/c", "property": "band gap under pressure", "method": {"name": "r²SCAN, from cells of slightly less and more volume with the shape and atoms relaxed, at 0 K", "program": "dft", "known_error": "In our tests of r²SCAN on nine mostly stiff crystals without moments, the gap's dE/d ln V was on average 1.0 eV from the measured one and its dE/dP 7 meV per GPa, though a soft crystal's error per GPa can be many times that."}, "notes": ["The remaining notes are on the crystal's structure and ground state.", "The gap in r²SCAN is typically 20 to 30% too narrow, by our tests."], "caution": "Some of these results are doubtful; see the notes after them.", "structure": {"cell": {"a": 7.291, "b": 7.135, "c": 7.161, "beta": 119.4}, "sites": [["Ga", "4a", 0, 0, 0], ["H", "4e", 0, 0.2269, 0.25], ["S", "4e", 0, 0.6175, 0.25], ["O", "4e", 0, 0.0912, 0.25], ["O", "8f", 0.0025, 0.2645, 0.9207], ["O", "8f", 0.1836, 0.4919, 0.3407]], "relaxed_in": "r²SCAN", "starting_structure": "a guess, made by putting other elements into another crystal's structure, and relaxing or resizing it with learned potentials"}, "values": {"gap_slope_with_pressure_meV_per_GPa": 88.3, "gap_slope_with_log_volume_eV": -7.28, "least_direct_gap_slope_with_log_volume_eV": -7.28, "hydrostatic_bulk_modulus_GPa": 82.4}, "ground_state": {"method": "r²SCAN", "program": "dft", "energy_above_hull_meV_per_atom": 0, "band_gap_eV": 4.97, "magnetic_order": "none"}, "notes_on_the_results": {"notes": ["With 2% less and more volume (steps of 0.02 in ln V), and the shape and atoms relaxed, the pressure changes by +1.77 and −1.52 GPa, which is a bulk modulus of 82.4 GPa. Each 1% of volume changes a by 0.17%, b by 0.56% and c by 0.19%, and the angles too.", "The r²SCAN gap changes by +147 meV when squeezed and by −144 meV when stretched, so dE/d ln V is −7.28 eV and dE/dP is 88.3 meV per GPa.", "The gap stays direct, so the least direct gap has nearly the same slope.", "Its elastic constants didn't settle whether the structure is mechanically stable, and these results are for it with its symmetry kept."]}, "run_times": {"this_property": ["r²SCAN relaxation in a fixed cell, 9 runs (16 atoms, 243 k-points): from 13 s (2 steps) to 33 s (5 steps) on 16 vCPUs (Intel Xeon), summing to 2.8 min.", "r²SCAN single point with band energies, 3 runs (16 atoms, bands at 42 k-points): from 14 s to 23 s (both of those: 64 k-points) on 4 vCPUs (Intel Xeon), summing to 52 s.", "Together these used 49 vCPU-minutes."]}}